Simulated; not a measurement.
{"property": "formation energy and charge levels of a defect in a 2D semiconductor or insulator", "host": "monolayer PtS₂ (1T)", "formula": "PtS2", "defect": "I on a site of S", "symbol": "I_S", "series": ["Atoms on a site of S, in monolayer PtS₂, with what is put in changing", "Monolayers with I on the site of an anion, with the host changing"], "method": "Plane-wave PAW DFT in our DFT code, on a free-standing monolayer that repeats only in its plane, with no symmetry and no vibrations. r²SCAN+rVV10 made 72 rough relaxations in a cell of 36 sites at one k-point, from different sites, remade bonds, random moves and net spins, and from the lowest neutral shapes among 120 relaxations in a learned potential. The search had no starts from the learned potential PET-MAD. In 3,051 other cases its starts gave a neutral form over 0.1 eV (4% of a typical gap) below the other first starts' in 1.0%, and such a form of another defect in 2.4%. That test covered only neutral states. r²SCAN+rVV10 relaxed the lowest few at each charge in the main cell of 75 sites at Γ, and HSE06, which has no dispersion here, relaxed the lowest few of those, and each charge's shape at the next. r²SCAN+rVV10 also tried HSE06's lowest. rev-vdW-DF2 relaxed only r²SCAN+rVV10's lowest, or failing that HSE06's. Each of these three functionals has its own lattice, which is held. Forces were brought under 0.025 eV/Å. The charges from −2 to +2 were tried. The screened hybrid is a single point on HSE06's structure. It is r²SCAN with a share of exact exchange that follows the sheet's calculated screening, from 7% at short range to 100% at long range. Spin–orbit coupling is only in the values that name it, which are single points with any moment along the normal. Each listed charge's lowest state in the main cell was tested by our DFT code's search for lower electronic states. A charged cell is corrected to a lone defect by our own form of the dielectric-slab correction (after Komsa and others, Phys. Rev. X 4, 031044), with r²SCAN+rVV10's static polarisabilities and the far atoms' potentials.", "lab_check_and_known_error": "This kind missed its lab check for levels, sites and ionisation energies, and passed it for the type of doping. The levels were measured by tunnelling in Mo and W dichalcogenides on substrates, while these sheets are free, and are themselves uncertain by 0.1 to 0.35 eV. With spin–orbit shifts added, HSE06's one-electron levels missed 21 measured depths by 0.30 eV on average (14% of the gap, against a mark of 10%), mostly by being shallower, and ordered 87% of clearly different pairs rightly. Its charge transition levels missed 12 by 0.29 eV (15%), the screened hybrid's by 0.27 (14%), and both ordered only 55% rightly. HSE06 had the measured type of doping in 24 of 26 cases, and the site, shape or spin in 10 of 14, some of them measured on thicker crystals, and two hosts' ionisation energies missed by 3% on average. Before doubtful measurements were set aside those were 25 of 29, 10 of 15 and, for three hosts, 6%. No formation energy was checked against a measurement. In r²SCAN+rVV10, and mostly in Mo and W dichalcogenides, a cell about twice as large moved formation energies and levels by 0.02 eV on average (under 1% of the mean energy or gap), though a shallow carrier's can move by 0.2. In that functional VASP repeated 49 formation energies to 0.02 eV on average (0.7% of their mean size), and 99 levels to under 0.01 eV (0.3% of the gap). In 59 cases from across this kind, a search with three times the starts found an HSE06 state that was over 0.1 eV lower (4% of a typical gap) at 10 of 195 charges, by up to 0.85 eV, though at none in a Mo or W dichalcogenide.", "definitions": "A defect counts as named while its guests stay near their sites and no other atom leaves its own by most of a bond. Other defects of the same atoms, such as swaps, weren't searched in full. Charge transition levels are thermodynamic, between the lowest shapes and spins found at each charge, and include the weakly screened energy of charging a sheet in vacuum. Of the band gaps, only the screened hybrid's and G₀W₀'s have that energy too, so a level just beyond another method's edge (a negative depth) can be inside a free sheet's gap. The screened hybrid's depths can be a few tenths of an eV too large, as its gap is mostly wider than G₀W₀'s and lacks spin–orbit coupling. A substrate or a dielectric would narrow the gap, and make donors and acceptors shallower. A carrier spreads over the cell if its mean weight on the outer half of the atoms is over 60% of that on all. A charge that is only such a carrier isn't counted, and a method that doesn't hold a charge has no value for its levels. A defect that is positive at mid-gap acts as a donor, and one that is negative as an acceptor, while a neutral one may still be a deep trap. There two charges are given where a level lies within 0.1 eV, and a neutral defect's spread carrier counts as given up. The screening length is 2π times the in-plane polarisability. One-electron levels are Kohn–Sham eigenvalues above that method's valence band, aligned by the far atoms with no charge correction. They're among the ten bands on either side of the last filled one, less those that spread over the cell. Without spin or spin–orbit coupling each holds two electrons. HSE06's solid reservoirs have r²SCAN+rVV10's cells, which are scaled to its own minimum unless they hold layers, chains or molecules. In a limit that is rich in one of the host's elements, the monolayer sets the other's, and no further compound is considered. A method in which the monolayer is unstable against its elements has no such limits. Heights count from the bent sheet, and nearest atoms are in Å from the defect's middle, with z along the normal. Moments are Hirshfeld's. A small v is a vacancy.", "notes": ["HSE06 suits metals poorly, so its formation energies that rest on metallic Pt are less sure, though the levels don't rest on that. In HSE06, r²SCAN+rVV10 and rev-vdW-DF2 that metal has a cohesion of about 4.9, 6.1 and 5.9 eV an atom.", "I_S(-1) has another spin within 0.05 eV in HSE06, so its spin is undecided.", "At the charge +2, r²SCAN+rVV10 didn't hold a further hole at the defect.", "In HSE06 the level to the charge -2 lies well inside the conduction band, and isn't listed."], "host_values": {"lattice_constants_Å": {"HSE06": [3.525], "r²SCAN+rVV10": [3.524], "rev-vdW-DF2": [3.551]}, "bonds_in_HSE06_Å": {"Pt–S": [2.38]}, "band_gap_eV": {"HSE06": 2.69, "screened hybrid": 3.16, "r²SCAN+rVV10": 2.06, "rev-vdW-DF2": 1.76, "r²SCAN+rVV10 with spin–orbit coupling": 2.02, "G₀W₀ from r²SCAN, on HSE06's structure": 3.03}, "valence_band_from_the_vacuum_eV": {"HSE06": -7.02, "screened hybrid": -7.26, "r²SCAN+rVV10": -6.68, "rev-vdW-DF2": -6.56, "r²SCAN+rVV10 with spin–orbit coupling": -6.6}, "static_screening_length_in_r²SCAN+rVV10_Å": 37.1, "carriers_trapped_by_the_perfect_sheet": {"about": "In the same cells and methods, the sheet with no defect was searched for a pair of holes or of electrons that traps itself, from joined atoms and broken bonds, and in HSE06 for a single carrier, from a few distortions. A positive depth means that they are lower trapped than in the band, and a negative one that the state is metastable. No barrier to trapping was calculated, and none of this was checked against a measurement.", "states": [{"carriers": "an electron", "structure_in_HSE06": "No bond is made or broken. The largest moment is 0.37 μB, on Pt.", "transition": "(0/-1)", "below_the_conduction_band_eV": {"HSE06": -0.29, "screened hybrid": 0.0}}, {"carriers": "a hole", "structure_in_HSE06": "No bond is made or broken. The largest moment is 0.27 μB, on S.", "transition": "(+1/0)", "above_the_valence_band_eV": {"HSE06": -0.38}}]}, "formation_energy_eV_per_formula_unit": {"HSE06": -1.43, "r²SCAN+rVV10": -1.1, "rev-vdW-DF2": -0.99}}, "formation_energy_when_neutral_eV": {"from solid I (Cmce) and α-S": {"HSE06": 1.24, "r²SCAN+rVV10": 1.28, "rev-vdW-DF2": 1.26}, "on the two limits": "They are lower bounds, since a guest's own compounds with the host's elements may form first, which can raise them by several eV.", "Pt-rich, with I from solid I (Cmce)": {"HSE06": 0.52, "r²SCAN+rVV10": 0.73, "rev-vdW-DF2": 0.76}, "S-rich, with I from solid I (Cmce)": {"HSE06": 1.24, "r²SCAN+rVV10": 1.28, "rev-vdW-DF2": 1.26}}, "charge_with_the_Fermi_level_at_mid_gap": {"HSE06": "+1 or 0", "screened hybrid": "+1 or 0", "r²SCAN+rVV10": "+1 or 0", "rev-vdW-DF2": "+1 or 0"}, "charges_stable_within_the_gap": {"HSE06": [1, 0, -1], "screened hybrid": [1, 0, -1]}, "charge_transition_levels": [{"transition": "(+1/0)", "from_the_vacuum_eV": {"HSE06": -5.64, "screened hybrid": -5.68, "r²SCAN+rVV10": -5.64, "rev-vdW-DF2": -5.65, "r²SCAN+rVV10 with spin–orbit coupling": -5.64}, "above_the_valence_band_eV": {"HSE06": 1.38, "screened hybrid": 1.59, "r²SCAN+rVV10": 1.04, "rev-vdW-DF2": 0.91, "r²SCAN+rVV10 with spin–orbit coupling": 0.96}, "below_the_conduction_band_eV": {"HSE06": 1.31, "screened hybrid": 1.57, "r²SCAN+rVV10": 1.02, "rev-vdW-DF2": 0.85, "r²SCAN+rVV10 with spin–orbit coupling": 1.06}}, {"transition": "(0/-1)", "from_the_vacuum_eV": {"HSE06": -4.62, "screened hybrid": -4.67, "r²SCAN+rVV10": -4.63, "rev-vdW-DF2": -4.67, "r²SCAN+rVV10 with spin–orbit coupling": -4.62}, "above_the_valence_band_eV": {"HSE06": 2.39, "screened hybrid": 2.59, "r²SCAN+rVV10": 2.05, "rev-vdW-DF2": 1.89, "r²SCAN+rVV10 with spin–orbit coupling": 1.98}, "below_the_conduction_band_eV": {"HSE06": 0.3, "screened hybrid": 0.57, "r²SCAN+rVV10": 0.01, "rev-vdW-DF2": -0.13, "r²SCAN+rVV10 with spin–orbit coupling": 0.03}}], "agreement_of_the_methods": "HSE06, r²SCAN+rVV10 and rev-vdW-DF2 agree on the sign of the formation energy from the elements, and span 0.04 eV, or 3% of the largest. HSE06, screened hybrid, r²SCAN+rVV10 and rev-vdW-DF2 agree on its charge at mid-gap, though a level lies close to there. From the vacuum, the 4 functionals' (+1/0) levels span 0.04 eV, or 1% of HSE06's gap. From the vacuum, the 4 functionals' (0/-1) levels span 0.05 eV, or 2% of HSE06's gap.", "states": [{"charge": 1, "method": "HSE06", "net_spin_μB": 0, "structure": "One I lies 0.59 Å outwards from a site of S, with 3 Pt at 2.73 Å.", "Bader_charges_e": ["I +0.11"], "one_electron_levels_in_the_gap_eV": {"HSE06": ["2.27 (×2): empty, 48% on S, 39% on Pt, 13% on I", "2.58: empty, 51% on S, 39% on Pt, 10% on I"], "r²SCAN+rVV10 with spin–orbit coupling": ["1.45 (×2): empty", "1.61 (×2): empty", "1.87 (×2): empty"]}, "charge_correction_eV": 0.84, "nearest_atoms": ["I 0.00 0.00 1.94", "Pt 0.00 -2.09 0.18", "Pt -1.81 1.04 0.17", "Pt 1.81 1.04 0.17", "S -1.74 -1.00 -1.05", "S 1.74 -1.00 -1.05", "S 0.00 2.01 -1.05", "S -1.80 3.11 1.33", "S 1.80 -3.12 1.33", "S 3.60 0.00 1.33", "S 1.80 3.11 1.33", "S -1.80 -3.12 1.33", "S -3.60 0.00 1.33"]}, {"charge": 0, "method": "HSE06", "net_spin_μB": 1, "structure": "One I lies 0.76 Å outwards and 0.25 Å sideways from a site of S, with 3 Pt at 2.72 (×2) and 3.11 Å. The sheet bends by 0.1 Å across the cell.", "largest_moments_μB": ["Pt 0.41", "S 0.34", "I 0.08"], "Bader_charges_e": ["I +0.00"], "one_electron_levels_in_the_gap_eV": {"HSE06": ["0.03: up, filled, 75% on S, 25% on Pt", "1.06: up, filled, 50% on S, 38% on Pt, 11% on I", "2.46: up, empty, 48% on S, 39% on Pt, 13% on I", "2.66: up, empty, 52% on S, 39% on Pt, 9% on I", "0.04 (×2): down, filled, 76% on S, 24% on Pt", "2.48 (×2): down, empty, 50% on S, 41% on Pt, 9% on I"], "r²SCAN+rVV10 with spin–orbit coupling": ["0.09 (×2): filled", "1.07: filled", "1.67: empty", "1.73: empty", "1.83: empty", "1.96: empty", "2.01: empty"]}, "nearest_atoms": ["I 0.00 0.00 2.11", "Pt 0.20 -1.96 0.24", "Pt -1.60 1.16 0.24", "Pt 2.02 1.16 0.04", "S -1.53 -0.88 -0.98", "S 0.16 2.10 -1.05", "S 1.90 -0.91 -1.05", "S -1.60 -3.02 1.38", "S -3.41 0.12 1.38", "S 2.04 3.20 1.23", "S 3.79 0.17 1.23", "S -1.57 3.25 1.34", "S 2.03 -2.98 1.35"]}, {"charge": -1, "method": "HSE06", "net_spin_μB": 2, "structure": "One I lies 0.96 Å outwards and 0.29 Å sideways from a site of S, with 3 Pt at 2.71 and 3.13 (×2) Å.", "largest_moments_μB": ["Pt 0.43", "Pt 0.43", "S 0.32", "S 0.32", "I 0.21"], "Bader_charges_e": ["I -0.16"], "one_electron_levels_in_the_gap_eV": {"HSE06": ["0.01: up, filled, 70% on S, 16% on I, 14% on Pt", "0.06 (×2): up, filled, 70% on S, 27% on Pt", "0.12: up, filled, 74% on S, 26% on Pt", "1.17: up, filled, 51% on S, 40% on Pt, 9% on I", "1.29: up, filled, 44% on S, 37% on Pt, 19% on I", "0.07 (×2): down, filled, 60% on S, 27% on Pt, 12% on I", "0.09: down, filled, 75% on S, 22% on Pt", "0.16 (×2): down, filled, 64% on S, 22% on Pt, 15% on I", "2.62: down, empty, 50% on S, 42% on Pt, 8% on I"], "r²SCAN+rVV10 with spin–orbit coupling": ["0.09 (×3): filled", "0.18: filled", "0.21 (×2): filled", "1.15: filled", "1.33: filled", "1.85: empty"]}, "charge_correction_eV": 0.8, "nearest_atoms": ["I 0.00 0.00 2.30", "Pt 0.00 -1.81 0.28", "Pt -1.79 1.32 0.09", "Pt 1.79 1.32 0.09", "S 1.69 -0.75 -0.99", "S -1.69 -0.75 -0.99", "S 0.00 2.26 -1.10", "S -1.83 -2.85 1.38", "S 1.83 -2.85 1.38", "S -1.80 3.38 1.23", "S 1.80 3.38 1.23", "S 3.58 0.33 1.28", "S -3.58 0.33 1.28"], "next_states_found": [{"higher_by_eV": {"HSE06": 0.01}, "net_spin_μB": 0, "structure": "One I lies 0.95 Å outwards and 0.29 Å sideways from a site of S, with 3 Pt at 2.71 and 3.12 (×2) Å. Its moments are opposed (a broken-symmetry state), so this isn't a true gap between multiplets."}, {"higher_by_eV": {"HSE06": 0.06}, "net_spin_μB": 0, "structure": "One I lies 0.83 Å outwards and 0.37 Å sideways from a site of S, with 3 Pt at 2.72 (×2) and 3.24 Å. Of the host's atoms, these have drawn apart: Pt–S from 2.38 to 2.97 Å. The sheet bends by 0.2 Å across the cell."}]}], "run_times": ["r²SCAN+rVV10 single point in our DFT code (36 atoms): 13 s on 4 vCPUs (AMD EPYC).", "r²SCAN+rVV10 rough relaxations of the search, up to eight in turn, in our DFT code, 19 runs (36 atoms): 25 to 5,503 s each on 4 vCPUs (AMD EPYC, AMD EPYC 9755).", "relaxations with a learned potential, and not DFT (36 atoms): 7 s on one shared H100.", "r²SCAN+rVV10 single point in our DFT code, 6 runs (75 atoms): 23 to 120 s each on 16 vCPUs (AMD EPYC, AMD EPYC 9755, Intel Xeon 6975P-C).", "r²SCAN+rVV10 relaxation in our DFT code, 8 runs (75 atoms): 69 to 296 s each on 16 vCPUs (AMD EPYC 9755).", "HSE06 single point in our DFT code (75 atoms): 12 s on one H200.", "HSE06 relaxation in our DFT code, 13 runs (75 atoms): 12 to 30 s each on one H100.", "HSE06 search for a lower electronic state in our DFT code, 5 runs (75 atoms): 20 to 31 s each on one H100.", "r²SCAN+rVV10 search for a lower electronic state in our DFT code, 5 runs (75 atoms): 192 to 297 s each on 16 vCPUs (AMD EPYC 9755, Intel Xeon 6975P-C, Intel Xeon Platinum 8488C).", "screened hybrid single point in our DFT code (75 atoms): 20 s on one H200.", "screened hybrid single point with a search for a lower electronic state in our DFT code, 4 runs (75 atoms): 30 to 66 s each on one H100.", "rev-vdW-DF2 single point in our DFT code (75 atoms): 12 s on 16 vCPUs (AMD EPYC).", "rev-vdW-DF2 relaxation with a search for a lower electronic state in our DFT code, 4 runs (75 atoms): 53 to 229 s each on 16 vCPUs (AMD EPYC 9755, Intel Xeon 6975P-C).", "r²SCAN+rVV10 spin–orbit single point in our DFT code (75 atoms): 12 s on one H200.", "r²SCAN+rVV10 spin–orbit single point with a search for a lower electronic state in our DFT code, 4 runs (75 atoms): 17 to 26 s each on one H100."]}